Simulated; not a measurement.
{"fragment": "Al(CH3)Cl2", "formula": "AlCH3Cl2", "face": "γ-TiAl(110)", "about": "Part of a network of reactions for the thermal atomic layer deposition of TiAl on itself. The slab was cut from the crystal at rev-vdW-DF2's lattice (a = 2.808, c = 4.064 Å), and is 8.4 Å thick, with its lowest 57% of atoms held and Al outermost. Its indices are those of the usual four-atom cell, whose a is √2 times that one. In rev-vdW-DF2 it had the lowest surface energy, by only 1 to 3%, of 8 endings of 5 low-index faces that aren't polar, each in its smallest cell, at chemical potentials midway between those of the film's equilibria with its two neighbouring solids. In rev-vdW-DF2's tests of this slab with Cl, CO and an adatom, a finer k-mesh than the energies' moved an energy of adsorption by up to 0.02 eV (1.3%), a wider cell (where the site was the same) by 0.02 eV (1.4%), and more held layers by 0.09 eV (6.0%), where the percentages are of those energies' mean size. The film is taken to be this form of the crystal, though it may grow in another, or be amorphous. The clean slab has no moment in rev-vdW-DF2, but r²SCAN+rVV10 has a magnetic state that is 5 meV an atom lower, which isn't used.", "method": "Plane-wave PAW DFT. rev-vdW-DF2 made the structures and vibrations, from starts that learned potentials proposed, and r²SCAN+rVV10, optB88-vdW and RPBE are single points on those structures. optB88-vdW is close kin to rev-vdW-DF2, so their agreement shows little, and RPBE has no dispersion, so it binds large fragments too weakly. A star marks what is adsorbed. Each fragment is alone in its cell on a clean face, where a film that grows is crowded and rough. Energies are electronic, with no zero-point energy unless they say so. The slab is Al48Ti36, with its lowest 48 atoms held, in a cell of 1.37 nm² by 25 Å, with a dipole correction. Its k-mesh is 2×2 shifted for structures and 3×3 for energies, which are extrapolated from a Gaussian smearing of 0.2 eV. Each energy had a search for lower electronic states. rev-vdW-DF2's also tested for a magnet, and the other methods have spin only where it found one. Free molecules and solids were relaxed in rev-vdW-DF2 too, in cells and meshes of their own, and each method has one cutoff for them and the slab. Atoms count as bonded within 1.22 times the sum of their covalent radii plus 0.1 Å, and hollows of different stacking aren't told apart. Wavenumbers are with the slab held still, so by the reduced mass the stretch of a bond to one of its atoms is too low, by up to about half where that atom is much the lighter.", "search": "The learned potential PET-MAD relaxed 112 starts, which were made by docking it at random sites. It then tried 64 changes to the lowest. Another learned potential relaxed 144 more starts. DFT relaxed 5 of the proposed structures.", "known_errors": ["Against 9 binding energies of H, O and small molecules on Ru, Rh and Ir, derived from measurements, the mean absolute error was 0.33 eV (29% of the mean size) in rev-vdW-DF2, 0.49 (43%) in r²SCAN+rVV10, 0.33 (29%) in optB88-vdW and 0.29 (25%) in RPBE. In rev-vdW-DF2, all of them were too strong. RPBE's error is mostly that of NH₃ and two alkanes, which it binds too weakly or not at all. In rev-vdW-DF2, 7 differences between them of over 0.2 eV (0.61 on average) were 25% off, and 100% had the right sign. So rev-vdW-DF2 missed our pass mark (0.2 eV and 25%, with differences under 50% off and 85% right in sign). Trends between faces are barely tested. No measured case had a halogen, a precursor or a large ligand, or was on Mo or a compound.", "In all 26 whole reactions that were checked against tabulated enthalpies (of metal halides, carbonyls and RuO₄), all four methods put the way from the gaseous precursor to the film too far uphill, by a mean 1.6 to 1.9 eV a molecule (47% to 57% of the mean size). Their spread doesn't show this error, and how it's shared among the steps is unknown.", "A random 75 early fragments were searched again, about three times as hard and from another seed. In rev-vdW-DF2 that found a state over 0.1 eV lower (3% of a mean formation energy) in 6 of them, by at most 0.8 eV. The larger ones among them had had about 50 to 65 starts on PET-MAD, where later ones have 112."], "first_starts_that_became_something_else_on_PET-MAD": {"Al(CH3)Cl* + Cl*": 2, "AlCl2* + CH3*": 1}, "adsorption_energy_eV": {"reaction": "Al(CH3)Cl2(g) → Al(CH3)Cl2*", "rev-vdW-DF2": -1.73, "r²SCAN+rVV10": -1.86, "optB88-vdW": -1.73, "RPBE": -0.96, "range": "0.90 eV, 57% of their mean size (0.13 eV without RPBE)", "signs": "agree"}, "formation_energy_eV": {"reaction": "Al(solid) + CH4(g) + 2 HCl(g) → Al(CH3)Cl2* + 1.5 H2(g)", "rev-vdW-DF2": -3.26, "r²SCAN+rVV10": -3.41, "optB88-vdW": -3.51, "RPBE": -2.38, "range": "1.13 eV, 36% of their mean size (0.25 eV without RPBE)", "signs": "agree"}, "desorption": {"about": "Whole, by detailed balance with an ideal gas, assuming that every collision sticks with no barrier, on 15 sites a nm². It may react sooner. The adsorbate's atoms vibrate harmonically on a rigid slab, with imaginary modes and those under 50 cm⁻¹ raised to that, which understates the entropy of what is loosely bound.", "°C": [200, 300, 400], "rev-vdW-DF2_zero_point_change_on_adsorbing_eV": 0.0, "free_energy_of_adsorption_at_10_Pa_eV": {"rev-vdW-DF2": [-0.42, -0.15, 0.11], "r²SCAN+rVV10": [-0.55, -0.29, -0.03], "optB88-vdW": [-0.42, -0.15, 0.11], "RPBE": [0.35, 0.62, 0.88]}, "log10_rate_constant_per_s": {"rev-vdW-DF2": [-0.5, 2.5, 4.6], "r²SCAN+rVV10": [-2.0, 1.3, 3.6], "optB88-vdW": [-0.6, 2.5, 4.6], "RPBE": [7.7, 9.3, 10.4], "range": [9.7, 8.0, 6.8], "range_without_RPBE": [1.5, 1.2, 1.0]}}, "in_rev-vdW-DF2": {"bonded": "Al to 4 Al and 1 Ti; Cl to 1 Al (×2)", "bonds_to_the_slab_Å": {"Al1–Ti(s)": [2.82], "Al1–Al(s)": [2.91, 2.91, 3.01, 3.01], "Cl6–Al(s)": [2.34], "Cl7–Al(s)": [2.34]}, "own_bonds_Å": {"Al1–C2": 1.97, "C2–H3": 1.1, "C2–H4": 1.1, "C2–H5": 1.1, "Al1–Cl6": 2.41, "Al1–Cl7": 2.41}, "bader_charge_e": -1.06, "bader_charges_e": {"Al1": 1.41, "C2": -0.69, "H3": 0.01, "H4": -0.02, "H5": -0.02, "Cl6": -0.88, "Cl7": -0.88}, "work_function_eV": {"clean": 4.29, "with_it": 4.69}, "d_band_centre_of_the_bonded_atoms_when_clean_eV": 1.13, "largest_move_of_a_slab_atom_Å": 0.18, "wavenumbers_cm-1": "48 63 67 109 116 131 154 159 184 211 277 279 604 637 656 1171 1385 1386 2917 2987 3003", "poses_and_their_eV_above_it_on_the_structures_mesh": [["Al to 4 Al and 1 Ti; Cl to 1 Al (×2)", 0.0], ["Al to 4 Al and 1 Ti; Cl to 1 Al (×2)", 0.1], ["Al to 3 Al and 1 Ti; C to 1 Al; Cl to 1 Al (×2)", 0.27]], "structure_Å": "Al1 0.00 0.00 1.61; C2 0.01 1.42 2.99; H3 -0.01 0.96 3.99; H4 -0.86 2.09 2.89; H5 0.92 2.04 2.92; Cl6 -1.78 -1.37 2.48; Cl7 1.77 -1.38 2.48; Ti(s) 0.00 0.00 -1.21; Al(s) 2.09 -1.41 0.16; Al(s) -2.10 -1.41 0.16; Al(s) 2.08 1.42 -0.04; Al(s) -2.08 1.42 -0.04"}, "run_times": ["a search for a fragment's poses with the learned potential PET-MAD (91 atoms): 679 s on 16 vCPUs (AMD EPYC).", "relaxations with a learned potential, and not DFT (91 atoms): 22 s on one shared H100.", "rev-vdW-DF2 relaxation of a slab, 6 runs (84 to 91 atoms): 24 to 284 s each on 16 vCPUs (AMD EPYC, Intel Xeon).", "rev-vdW-DF2 single point on a slab, with a search for lower electronic states, 3 runs (84 to 91 atoms): 22 to 343 s each on 16 vCPUs (AMD EPYC).", "r²SCAN+rVV10 single point on a slab, with a search for lower electronic states, 2 runs (84 to 91 atoms): 85 to 254 s each on 16 vCPUs (AMD EPYC, Intel Xeon).", "optB88-vdW single point on a slab, with a search for lower electronic states, 2 runs (84 to 91 atoms): 35 to 52 s each on 16 vCPUs (AMD EPYC).", "RPBE single point on a slab, with a search for lower electronic states, 2 runs (84 to 91 atoms): 26 to 113 s each on 16 vCPUs (AMD EPYC, Intel Xeon).", "rev-vdW-DF2 force constants of an adsorbate by finite differences in the DFT code, 2 runs (91 atoms): 497 to 658 s each on 16 vCPUs (Intel Xeon)."]}